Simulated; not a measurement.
{"formula": "C3H3N5O4", "space_group": "P2_1/c", "property": "Bader charges", "method": {"name": "r²SCAN+rVV10, with Bader's analysis of the density", "program": "our DFT code", "known_error": "In our tests on over 100 crystals, our DFT code's and VASP's mean charges of an element differed by 0.01 e in the median, and by about 0.3 e at most, in perchlorates, where our DFT code's match a calculation with all the electrons."}, "notes": ["Sites are numbered by element in the order of the structure's list, and are given only where an element's atoms differ by 0.05 e or more.", "A Bader charge is not an oxidation state: in a salt it's usually smaller, and in an alloy it also counts how the atoms share the space.", "Our own script averages the atoms' charges, and gives any maximum of the density on a bond between two like atoms of a non-metal or metalloid to those atoms.", "The remaining notes are on the crystal's structure and ground state.", "In a crystal of molecules, the gap in r²SCAN+rVV10 was typically 35 to 45% narrower than by G₀W₀ in our tests."], "caution": "The crystal's structure or ground state is in some doubt; see the notes after the results.", "values": {"mean_charges_e": {"C": 1.06, "H": 0.18, "O": -0.47, "N": -0.37}, "charges_of_unlike_sites_e": {"C1": 1.47, "C2": 1.11, "C3": 0.61, "N1": -1.19, "N2": -0.66, "N3": -0.87, "N4": 0.37, "N5": 0.49}, "mean_basin_volumes_Å3": {"C": 7.1, "H": 5.0, "O": 15.8, "N": 10.5}}, "structure": {"cell": {"a": 6.481, "b": 9.172, "c": 10.543, "beta": 104.36}, "sites": [["C", "4e", 0.0704, 0.2005, 0.4205], ["C", "4e", 0.1287, 0.7473, 0.7585], ["C", "4e", 0.3067, 0.5368, 0.6786], ["H", "4e", 0.2166, 0.7421, 0.8597], ["H", "4e", 0.245, 0.0565, 0.1171], ["H", "4e", 0.3706, 0.5046, 0.78], ["O", "4e", 0.2695, -0.0007, 0.4965], ["O", "4e", 0.3011, 0.1896, 0.6225], ["O", "4e", 0.3648, 0.0084, 0.8688], ["O", "4e", 0.4905, 0.7222, 0.5961], ["N", "4e", 0.0128, 0.1538, 0.296], ["N", "4e", 0.0219, 0.6806, 0.5504], ["N", "4e", 0.1502, 0.6474, 0.6678], ["N", "4e", 0.225, 0.1244, 0.5203], ["N", "4e", 0.494, 0.5956, 0.6309]], "relaxed_in": "r²SCAN+rVV10", "starting_structure": "a measured one from the Crystallography Open Database"}, "ground_state": {"method": "r²SCAN+rVV10", "program": "our DFT code", "energy_above_hull_meV_per_atom": 630, "magnetic_order": "none"}, "notes_on_the_results": {"notes": ["The remaining notes are on the crystal's structure and ground state.", "Its volume ends 7% smaller than in the measured structure from which it began. The calculation leaves out thermal and zero-point expansion.", "Another structure of this formula, a measured one (COD 7235786) in space group P-1, made of separate C₆H₂O₈N₉ and NH₄ groups, lies 30 meV per atom below the crystal."]}, "run_times": {"this_property": ["Our DFT code, r²SCAN+rVV10 single point with Bader charges (60 atoms, 60 k-points): 27 s on 16 vCPUs (Intel Xeon)."]}}